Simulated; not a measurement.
{"formula": "KPuO(AsO4)", "space_group": "C2/c", "property": "effective masses", "method": {"name": "r²SCAN without spin–orbit coupling or phonons, as the bare bands' conductivity masses, averaged over each edge's carriers at 300 K", "program": "The DFT code and BoltzTraP2 26.3.1"}, "notes": ["A carrier's mass is the harmonic mean over directions.", "The distance to the next band is the least at one k-point, among the states within 0.1 eV of the edge.", "A density-of-states mass is that of one band with both spins which would hold as many carriers.", "The moments are held in their order, which a real crystal may have lost at 300 K. Another order, even of nearly the same energy, can halve or double a heavy mass.", "Values are capped at 50 mₑ. A heavier mass is only rough, and the interpolation's noise can make it far too light.", "In reality an actinide's 5f bands are much changed by spin–orbit coupling and by correlation, which are left out, so the figures for any edge that is made of them are only a rough guide.", "Coordinates of k are in the reciprocal axes of the conventional cell.", "The remaining notes are on the crystal's structure and ground state.", "A partly filled 5f shell has several states in r²SCAN, and a calculation can end in one that is up to 0.1 eV per atom above the lowest, with another gap and another ranking of the magnetic orders.", "r²SCAN puts the filled 5f levels of plutonium too high and the empty ones too low, so the real gap may be much wider than r²SCAN's, as it was by 1.5 to 2 eV in our tests of three dioxides.", "With spin–orbit coupling a gap in r²SCAN is usually too narrow, so it needn't be nearer the real one than the gap without.", "r²SCAN can choose the wrong magnetic order, or give one to a crystal that really has none."], "caution": "Some of these results are doubtful; see the notes after them.", "values": {"electron_mass_mₑ": 4.4, "electron_masses_by_direction_mₑ": {"along c": 1.5, "normal to the bc plane": "over 50", "along b": "over 50"}, "electron_density_of_states_mass_mₑ": 8.8, "effective_density_of_conduction_states_at_300_K_per_cm3": 6.5e+20, "conduction_bottom_at": "near k = (0.33, 0, −0.01)", "distance_to_the_next_conduction_band_of_its_spin_eV": 0.14, "distance_to_the_conduction_bottom_of_the_other_spin_eV": 1.38, "hole_mass_mₑ": 6.0, "hole_masses_by_direction_mₑ": {"along c": 2.0, "along b": "over 50", "normal to the bc plane": "over 50"}, "hole_density_of_states_mass_mₑ": 11, "effective_density_of_valence_states_at_300_K_per_cm3": 9.2e+20, "valence_top_at": "Γ", "distance_to_the_next_valence_band_of_its_spin_eV": 0.21, "distance_to_the_valence_top_of_the_other_spin_eV": 1.73}, "structure": {"cell": {"a": 7.41, "b": 9.816, "c": 7.884, "beta": 114.99}, "sites": [["K", "4e", 0, 0.3341, 0.25], ["Pu", "4a", 0, 0, 0], ["As", "4e", 0, 0.6845, 0.25], ["O", "4e", 0, 0.0683, 0.25], ["O", "8f", 0.0911, 0.2163, 0.6276], ["O", "8f", 0.1785, 0.4194, 0.9]], "relaxed_in": "r²SCAN", "starting_structure": "a calculated one from the Alexandria database"}, "ground_state": {"method": "r²SCAN", "program": "dft", "energy_above_hull_meV_per_atom": 10, "magnetic_order": "ferromagnetic", "kind_of_order_is_decided_in_this_method": false}, "notes_on_the_results": {"notes": ["Electrons, whose edge lies at a point near k = (0.33, 0, −0.01): 1.50 mₑ along c, 200 normal to the bc plane and 220 along b, with a harmonic mean of 4.44. Their density-of-states mass, that of one band with both spins which would hold as many carriers as all their valleys do, is 8.76 mₑ. At the edge's own wavevector, the next band of its spin lies 0.26 eV higher. Among the states within 0.1 eV of the edge, that vertical distance falls to about 0.14 eV. The other spin's edge lies about 1.38 eV higher.", "The valence band comes within 0.02 eV of its top at a point near k = (0.33, 0, −0.01) too.", "Holes, whose edge lies at Γ: 2.01 mₑ along c, 5100 along b and 6000 normal to the bc plane, with a harmonic mean of 6.02. Their band comes within 0.02 eV of that edge at a point near k = (0.33, 0, −0.01), where the gap counts as direct. Their density-of-states mass, that of one band with both spins which would hold as many carriers as all their valleys do, is 11.0 mₑ. At the edge's own wavevector, the next band of its spin lies 0.26 eV lower. Among the states within 0.1 eV of the edge, that vertical distance falls to about 0.21 eV. The other spin's edge lies about 1.73 eV lower.", "HSE06 puts the conduction bottom at Γ, so the electrons' masses may differ from these.", "The gap of these bands, 0.93 eV, is well under HSE06's, 2.75, so their edges may be other states than the real ones, or have other shapes.", "The remaining notes are on the crystal's structure and ground state.", "The ground state's moments on plutonium are the spins alone, without the orbital moments that spin–orbit coupling brings. The real moments on plutonium, and their order, may be quite different, or they may vanish.", "The magnetic order is undecided, since the lowest states are too close to rank with confidence."], "on_the_method": {"known_error": "We have no test on magnets or on bands as narrow as its electrons' and holes', whose masses depend strongly on the functional, and whose real carriers often hop as small polarons."}}, "run_times": {"this_property": ["r²SCAN single point with band energies, 6 runs (16 atoms, 180 k-points, spin-polarised): from 83 s (bands at 72 k-points) to 3.9 min (bands at 284 k-points) on 16 vCPUs (Intel Xeon), summing to 14 min.", "BoltzTraP2, band interpolation and Boltzmann transport (16 atoms, 8 bands, 346 irreducible k-points): 9 s on 4 vCPUs (AMD EPYC).", "Together these used 3.8 vCPU-hours."]}}